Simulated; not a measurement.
{"formula": "Tl4WF7", "space_group": "C2/m", "property": "Bader charges", "method": {"name": "r²SCAN+U (U = 3 eV on W), with Bader's analysis of the density", "program": "our DFT code", "known_error": "In our tests on over 100 crystals, our DFT code's and VASP's mean charges of an element differed by 0.01 e in the median, and by about 0.3 e at most, in perchlorates, where our DFT code's match a calculation with all the electrons."}, "notes": ["A Bader charge is not an oxidation state: in a salt it's usually smaller, and in an alloy it also counts how the atoms share the space.", "Our own script averages the atoms' charges, and gives any maximum of the density on a bond between two like atoms of a non-metal or metalloid to those atoms.", "The values leave out spin–orbit coupling.", "The remaining notes are on the crystal's structure and ground state.", "The gap in r²SCAN+U may be too narrow, but a U on Mo or W can also open a gap in a crystal that is really a metal.", "The magnetic orders were compared without spin–orbit coupling, which is strong on W, and can change which is lowest.", "r²SCAN+U can choose the wrong magnetic order, or give one to a crystal that really has none."], "caution": "The crystal's structure or ground state is in some doubt; see the notes after the results.", "structure": {"cell": {"a": 12.694, "b": 4.182, "c": 10.88, "beta": 120.8}, "sites": [["Tl", "4i", 0.1861, 0, 0.7955], ["Tl", "4i", 0.4041, 0, 0.5957], ["W", "2a", 0, 0, 0], ["F", "2b", 0, 0.5, 0], ["F", "4i", 0.0553, 0, 0.2142], ["F", "4i", 0.1829, 0, 0.0548], ["F", "4i", 0.2062, 0, 0.5691]], "relaxed_in": "r²SCAN+U (U = 3 eV on W)", "starting_structure": "a calculated one from the Alexandria database"}, "values": {"mean_charges_e": {"Tl": 0.84, "W": 2.22, "F": -0.79}, "mean_basin_volumes_Å3": {"Tl": 30.9, "W": 14.1, "F": 15.7}}, "ground_state": {"method": "r²SCAN+U", "program": "our DFT code", "energy_above_hull_meV_per_atom": 60, "magnetic_order": "antiferromagnetic"}, "notes_on_the_results": {"notes": ["The remaining notes are on the crystal's structure and ground state.", "The lowest calculated mixture of competing phases rests on the fitted energy of W, with which that metal's compounds are usually off by 0.1 eV for each of its atoms, and seldom by over 0.3. Alloys and other metal-rich compounds of W are left out in r²SCAN+U, and one of them might lower the mixture."]}, "run_times": {"this_property": ["Our DFT code, r²SCAN+U single point with Bader charges (24 atoms, 80 k-points, spin-polarised): 39 s on 16 vCPUs (AMD EPYC)."]}}